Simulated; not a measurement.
{"molecule": "RuClBr2", "what": "How dibromochlororuthenium ionises, takes up an electron and breaks into ions, in the gas", "formula": "Br2ClRu", "about": "Each species is calculated as one molecule in vacuum, in its lowest form found. Molecules are chosen to fill series, and some have never been made.", "series": ["The ions of MClBr2, in the gas", "The ions of RuClX2, in the gas", "The ions of RuClₙBr2, in the gas", "The ions of RuCl₃₋ₙBrₙ, in the gas", "The ions of RuClBrₙ, in the gas", "Ions by the loss of Cl from MClBr2, in the gas", "Ions by the loss of Cl from RuClX2, in the gas", "Ions by the loss of Cl from RuCl₃₋ₙBrₙ, in the gas", "Ions by the loss of Cl from RuClBrₙ, in the gas", "Ions by the loss of Br from MClBr2, in the gas", "Ions by the loss of X from RuClX2, in the gas", "Ions by the loss of Br from RuClₙBr2, in the gas", "Ions by the loss of Br from RuCl₃₋ₙBrₙ, in the gas", "Ions by the loss of Br from RuClBrₙ, in the gas"], "method": {"program": "PySCF 2.15.1, with density fitting. Our own code converges most of its orbitals, by direct minimisation, moves the atoms, and does some of its sums in a faster order.", "structures": "Relaxed in ωB97X-D3(BJ) and def2-TZVP (def2-SVP on C and H past 12 atoms), with core potentials beyond Kr, and with diffuse s and p functions for an anion. Differences of its forces gave the harmonic vibrations. Hirshfeld's charges and spins rest on spherical, spin-restricted Hartree–Fock atoms in their ground configurations, with fractional fillings.", "search": "A neutral's shapes, conformers and spins were searched with the learned potential OrbMol-v2, and then with DFT. Each ion was relaxed in its likely spins, first in def2-SVP, from the neutral's structure, from forms that the potential proposed and, with up to 8 atoms, from stretched and bent ones. It's the lowest form that any start reached, even if its bonds changed. Other isomers weren't searched for, and may lie lower.", "energies": "Differences of single points on those structures, with all electrons and scalar relativity (X2C), in x2c-TZVPPall with diffuse s, p and d functions (on H, x2c-TZVPall with a diffuse s). Each electronic state is the lowest found in ωB97X-D3(BJ), and the other methods start from it. Open shells are unrestricted, and so is a singlet where that was found to lower it. The main method is ωB97M-V, whose VV10 term is added after convergence, and B2GP-PLYP is a double hybrid. Each species has the spin that is lowest in ωB97M-V, unless all three other functionals put another lower. PBE0, and r²SCAN more so, tend to spread a hole or an extra electron too widely, which makes such ions too stable. An anion counts only if it holds its electron, in ωB97M-V and at its own structure, since the energy of one that doesn't depends on the basis.", "CCSD(T)": "On BHandHLYP's determinant of the same state, in x2c-QZVPPall with diffuse s to f functions (on H, x2c-TZVPPall with diffuse s and p). The empty orbitals are cut to the natural ones with fillings over about 10⁻⁴, and MP2 adds the rest. The valence is correlated, with the outer core of groups 1 to 12 and the filled d shell of groups 13 and 14. It isn't extrapolated to a complete basis.", "shared_terms": "Every method's value includes the same spin–orbit shift, from two-component X2C with Boettger's screening, in a split-valence basis, with 30% exact and 70% non-collinear Slater exchange, whose spin part is scaled where a transition metal's spin would otherwise change. In tests that scaling itself lowered a state by up to 0.14 eV (2% of an ionisation energy), and which states had it isn't recorded. The shift can also miss much of a degenerate level's lowering, which matters most in small radicals of heavy metals. Adiabatic values and thresholds are for 0 K, with the same unscaled zero-point energies. Vertical ones have none. An affinity is positive where the anion lies below the neutral.", "neutrals_whose_search_was_refined_in_PBE0-D3(BJ)_in_dft": ["RuBr2"]}, "checks_against_measurements": ["On 24 measured vertical ionisation energies of transition metals' compounds (d⁰ and d¹⁰ halides and oxides, metallocenes and two carbonyls), ωB97M-V is off by a mean of 0.22 eV (2.3%), which passes the limit of 5% that was set beforehand, as do its trends. It had no case like this one, so this counts as unchecked.", "On 23 measured adiabatic ionisation energies of transition metals' compounds (small oxides, carbonyls, Cp compounds and three monofluorides), ωB97M-V is off by a mean of 0.22 eV (2.9%), which passes the limit of 5% that was set beforehand, as do its trends. It had no case like this one, so this counts as unchecked.", "On 36 measured adiabatic electron affinities of transition metals' compounds (mostly oxides and carbonyls, with only two halides), ωB97M-V is off by a mean of 0.20 eV (9.8%), which passes the limit of 12% that was set beforehand, as do its trends. It had no case like this one, so this counts as unchecked.", "On 14 measured vertical detachment energies (two thirds of them of metal halides' closed-shell anions), ωB97M-V is off by a mean of 0.13 eV (2.7%), but that is too few to judge. It gave no value for 1 more. Its mean signed error is -2.0%, and its largest is 0.22 eV. Its differences between related molecules are 17% off, and 5 of the 5 that are clearly not zero have the right sign. The other methods' mean errors are PBE0-D3(BJ) 11.1% on 14, r²SCAN-D4 15.0% on 14, B2GP-PLYP-D3(BJ) 5.4% on 14, CCSD(T) 1.2% on 14.", "On 16 measured thresholds of dissociative ionisation (of halomethanes, three hydrides and three carbonyls), ωB97M-V is off by a mean of 0.25 eV (2.1%), which passes the limit of 3% that was set beforehand, as do its trends. It had no case like this one, so this counts as unchecked.", "Vertical affinities and the other thresholds have no check of their own."], "check_of_the_search": "120 of these molecules, of up to 25 atoms, were drawn at random and calculated again from other starts, with twice the search. Of 63 main-group ones, 59 kept their ionisation energies and adiabatic affinity within 0.05 eV (about 0.5% of an ionisation energy), and in 1 a value changed by over 0.2 eV or only one search found the ion. Of 57 with a transition metal, 54 kept their ionisation energies and adiabatic affinity within 0.05 eV (about 0.5% of an ionisation energy), and in none a value changed by over 0.2 eV or only one search found the ion.", "check_in_a_second_code": "Psi4 1.11 repeated ωB97M-V's single points for 56 small molecules drawn at random, from its own first guess and with no search for the electronic state. Of 99 adiabatic ionisation energies and affinities, 88 agree within 0.02 eV (about 0.2% of an ionisation energy, or 1% of an affinity), and 9 differ by over 0.1 eV. In 8 of those Psi4's total energies are the higher, as they would be if it stopped in a higher state. The median difference is 0.3 meV. ", "doubts": ["Some of these results are doubtful; see the notes after them."], "ionisation": {"vertical_ionisation_energy": {"eV": {"ωB97M-V": 9.55, "PBE0-D3(BJ)": 9.21, "r²SCAN-D4": 8.99, "B2GP-PLYP-D3(BJ)": 9.12, "CCSD(T)": 9.29}, "agreement": "They agree on its sign, and span 0.56 eV (6% of ωB97M-V's).", "of_which_eV": {"spin–orbit": 0.0}}, "adiabatic_ionisation_energy": {"eV": {"ωB97M-V": 9.42, "PBE0-D3(BJ)": 9.17, "r²SCAN-D4": 8.94, "B2GP-PLYP-D3(BJ)": 8.93, "CCSD(T)": 9.19}, "agreement": "They agree on its sign, and span 0.49 eV (5% of ωB97M-V's).", "of_which_eV": {"zero-point": 0.01, "spin–orbit": -0.01}}, "the_ion's_relaxation_from_the_neutral's_structure_in_ωB97M-V_eV": -0.13, "the_orbital_that_is_emptied_in_ωB97M-V": {"percent_on": {"Ru 4d": 82, "Ru 5s": 9, "Br 4p": 6}, "rms_radius_Å": 1.2, "without_that_electron_it_is_a": "quintet"}}, "attachment": {"vertical_electron_affinity": {"eV": {"ωB97M-V": 3.17, "PBE0-D3(BJ)": 2.97, "r²SCAN-D4": 2.78, "B2GP-PLYP-D3(BJ)": 2.97, "CCSD(T)": 3.12}, "agreement": "They agree on its sign, and span 0.39 eV (12% of ωB97M-V's).", "of_which_eV": {"spin–orbit": -0.03}}, "adiabatic_electron_affinity": {"eV": {"ωB97M-V": 3.91, "PBE0-D3(BJ)": 3.62, "r²SCAN-D4": 3.41, "B2GP-PLYP-D3(BJ)": 3.64, "CCSD(T)": 3.83}, "agreement": "They agree on its sign, and span 0.50 eV (13% of ωB97M-V's).", "of_which_eV": {"zero-point": 0.02, "spin–orbit": -0.02}}, "anion's_vertical_detachment_energy": {"eV": {"ωB97M-V": 4.39, "PBE0-D3(BJ)": 4.0, "r²SCAN-D4": 3.76, "B2GP-PLYP-D3(BJ)": 4.11, "CCSD(T)": 4.16}, "agreement": "They agree on its sign, and span 0.63 eV (14% of ωB97M-V's).", "of_which_eV": {"spin–orbit": 0.0}}, "the_ion's_relaxation_from_the_neutral's_structure_in_ωB97M-V_eV": -0.71, "the_extra_electron's_orbital_in_the_relaxed_anion_in_ωB97M-V": {"percent_on": {"Ru 4d": 84, "Ru 5s": 10}, "rms_radius_Å": 1.2, "without_that_electron_it_is_a": "sextet"}}, "breaking": {"a_threshold_is": "The least energy that an electron has to bring, for two parts at rest in their lowest forms. An ion can appear later than that, since no barrier or rate of breaking is calculated, and attachment happens only at the molecule's resonances, which aren't calculated either. A negative threshold means that the step gives out energy. To break a bond into neutrals or an ion pair, an electron usually has to excite the molecule first, which can take several eV more than the energy given. Only the breaks that are listed were calculated, and another, such as one within a ligand or the loss of H2 or HX, may need less.", "breaks": [{"parts": [{"species": "RuBr2", "name": "ruthenium dibromide", "spins": {"RuBr2": "quintet", "RuBr2⁺": "quartet", "RuBr2⁻": "quartet"}, "in_ωB97M-V_eV": {"adiabatic ionisation energy": 9.41, "adiabatic electron affinity": 2.9}}, {"species": "Cl", "name": "chlorine atom", "spins": {"Cl": "doublet", "Cl⁺": "triplet", "Cl⁻": "singlet"}, "in_ωB97M-V_eV": {"adiabatic ionisation energy": 12.99, "adiabatic electron affinity": 3.59}}], "thresholds": [{"bond dissociation energy at 0 K": "RuClBr2 → RuBr2 + Cl", "eV": {"ωB97M-V": 2.39, "PBE0-D3(BJ)": 2.55, "r²SCAN-D4": 2.89, "B2GP-PLYP-D3(BJ)": 2.57, "CCSD(T)": 2.47}, "agreement": "They agree on its sign, and span 0.50 eV (21% of ωB97M-V's).", "of_which_eV": {"zero-point": -0.04, "spin–orbit": -0.03}}, {"dissociative ionisation": "e⁻ + RuClBr2 → RuBr2⁺ + Cl + 2 e⁻", "eV": {"ωB97M-V": 11.8, "PBE0-D3(BJ)": 11.8, "r²SCAN-D4": 11.92, "B2GP-PLYP-D3(BJ)": 11.78, "CCSD(T)": 11.81}, "agreement": "They agree on its sign, and span 0.14 eV (1% of ωB97M-V's).", "of_which_eV": {"zero-point": -0.03, "spin–orbit": -0.14}, "dissociation_energy_of_RuClBr2⁺_into_these_in_ωB97M-V_eV": 2.38}, {"dissociative ionisation": "e⁻ + RuClBr2 → RuBr2 + Cl⁺ + 2 e⁻", "eV": {"ωB97M-V": 15.37, "PBE0-D3(BJ)": 15.52, "r²SCAN-D4": 15.92, "B2GP-PLYP-D3(BJ)": 15.46, "CCSD(T)": 15.37}, "agreement": "They agree on its sign, and span 0.55 eV (4% of ωB97M-V's).", "of_which_eV": {"zero-point": -0.04, "spin–orbit": -0.01}, "dissociation_energy_of_RuClBr2⁺_into_these_in_ωB97M-V_eV": 5.95}, {"dissociative attachment": "e⁻ + RuClBr2 → RuBr2⁻ + Cl", "eV": {"ωB97M-V": -0.51, "PBE0-D3(BJ)": -0.06, "r²SCAN-D4": 0.32, "B2GP-PLYP-D3(BJ)": -0.23, "CCSD(T)": -0.33}, "agreement": "They disagree on its sign, and span 0.83 eV (163% of ωB97M-V's).", "of_which_eV": {"zero-point": -0.04, "spin–orbit": -0.04}, "dissociation_energy_of_RuClBr2⁻_into_these_in_ωB97M-V_eV": 3.4}, {"dissociative attachment": "e⁻ + RuClBr2 → RuBr2 + Cl⁻", "eV": {"ωB97M-V": -1.2, "PBE0-D3(BJ)": -0.97, "r²SCAN-D4": -0.68, "B2GP-PLYP-D3(BJ)": -0.93, "CCSD(T)": -1.06}, "agreement": "They agree on its sign, and span 0.52 eV (43% of ωB97M-V's).", "of_which_eV": {"zero-point": -0.04, "spin–orbit": 0.01}, "dissociation_energy_of_RuClBr2⁻_into_these_in_ωB97M-V_eV": 2.71}, {"ion pair": "e⁻ + RuClBr2 → RuBr2⁺ + Cl⁻ + e⁻", "eV": {"ωB97M-V": 8.22, "PBE0-D3(BJ)": 8.28, "r²SCAN-D4": 8.35, "B2GP-PLYP-D3(BJ)": 8.28, "CCSD(T)": 8.29}, "agreement": "They agree on its sign, and span 0.13 eV (2% of ωB97M-V's).", "of_which_eV": {"zero-point": -0.03, "spin–orbit": -0.1}}]}, {"parts": [{"species": "RuClBr", "name": "bromochlororuthenium", "spins": {"RuClBr": "quintet", "RuClBr⁺": "quartet", "RuClBr⁻": "quartet"}, "in_ωB97M-V_eV": {"adiabatic ionisation energy": 9.59, "adiabatic electron affinity": 2.82}}, {"species": "Br", "name": "bromine atom", "spins": {"Br": "doublet", "Br⁺": "triplet", "Br⁻": "singlet"}, "in_ωB97M-V_eV": {"adiabatic ionisation energy": 11.71, "adiabatic electron affinity": 3.23}}], "thresholds": [{"bond dissociation energy at 0 K": "RuClBr2 → RuClBr + Br", "eV": {"ωB97M-V": 1.75, "PBE0-D3(BJ)": 2.02, "r²SCAN-D4": 2.37, "B2GP-PLYP-D3(BJ)": 2.05, "CCSD(T)": 1.91}, "agreement": "They agree on its sign, and span 0.62 eV (35% of ωB97M-V's).", "of_which_eV": {"zero-point": -0.03, "spin–orbit": -0.15}}, {"dissociative ionisation": "e⁻ + RuClBr2 → RuClBr⁺ + Br + 2 e⁻", "eV": {"ωB97M-V": 11.34, "PBE0-D3(BJ)": 11.46, "r²SCAN-D4": 11.59, "B2GP-PLYP-D3(BJ)": 11.47, "CCSD(T)": 11.47}, "agreement": "They agree on its sign, and span 0.25 eV (2% of ωB97M-V's).", "of_which_eV": {"zero-point": -0.02, "spin–orbit": -0.25}, "dissociation_energy_of_RuClBr2⁺_into_these_in_ωB97M-V_eV": 1.92}, {"dissociative ionisation": "e⁻ + RuClBr2 → RuClBr + Br⁺ + 2 e⁻", "eV": {"ωB97M-V": 13.46, "PBE0-D3(BJ)": 13.77, "r²SCAN-D4": 14.18, "B2GP-PLYP-D3(BJ)": 13.72, "CCSD(T)": 13.59}, "agreement": "They agree on its sign, and span 0.72 eV (5% of ωB97M-V's).", "of_which_eV": {"zero-point": -0.03, "spin–orbit": -0.2}, "dissociation_energy_of_RuClBr2⁺_into_these_in_ωB97M-V_eV": 4.04}, {"dissociative attachment": "e⁻ + RuClBr2 → RuClBr⁻ + Br", "eV": {"ωB97M-V": -1.07, "PBE0-D3(BJ)": -0.52, "r²SCAN-D4": -0.16, "B2GP-PLYP-D3(BJ)": -0.69, "CCSD(T)": -0.81}, "agreement": "They agree on its sign, and span 0.91 eV (85% of ωB97M-V's).", "of_which_eV": {"zero-point": -0.04, "spin–orbit": -0.15}, "dissociation_energy_of_RuClBr2⁻_into_these_in_ωB97M-V_eV": 2.84}, {"dissociative attachment": "e⁻ + RuClBr2 → RuClBr + Br⁻", "eV": {"ωB97M-V": -1.48, "PBE0-D3(BJ)": -1.25, "r²SCAN-D4": -0.96, "B2GP-PLYP-D3(BJ)": -1.18, "CCSD(T)": -1.35}, "agreement": "They agree on its sign, and span 0.52 eV (35% of ωB97M-V's).", "of_which_eV": {"zero-point": -0.03, "spin–orbit": 0.01}, "dissociation_energy_of_RuClBr2⁻_into_these_in_ωB97M-V_eV": 2.43}, {"ion pair": "e⁻ + RuClBr2 → RuClBr⁺ + Br⁻ + e⁻", "eV": {"ωB97M-V": 8.11, "PBE0-D3(BJ)": 8.2, "r²SCAN-D4": 8.26, "B2GP-PLYP-D3(BJ)": 8.24, "CCSD(T)": 8.21}, "agreement": "They agree on its sign, and span 0.15 eV (2% of ωB97M-V's).", "of_which_eV": {"zero-point": -0.02, "spin–orbit": -0.09}}]}], "notes": ["In ωB97M-V the lowest dissociative ionisation here is e⁻ + RuClBr2 → RuClBr⁺ + Br + 2 e⁻, at 11.34 eV. It's the lowest in the other methods too.", "In ωB97M-V the lowest dissociative attachment here is e⁻ + RuClBr2 → RuClBr + Br⁻, at -1.48 eV. It's the lowest in the other methods too."]}, "structures": [{"species": "RuClBr2", "spin": "quartet", "⟨S²⟩_in_ωB97M-V": 3.77, "spins_relaxed": ["doublet", "quartet", "sextet"], "electronic_energies_of_other_low_spins_over_this_one_eV": {"sextet": {"ωB97M-V": 0.36, "PBE0-D3(BJ)": 0.26, "r²SCAN-D4": 0.27, "B2GP-PLYP-D3(BJ)": 0.34}, "doublet": {"ωB97M-V": 0.42, "PBE0-D3(BJ)": 0.51, "r²SCAN-D4": 0.55, "B2GP-PLYP-D3(BJ)": 0.53}}, "starts_relaxed": {"by the learned potential": 54, "by DFT": 15}, "in_ωB97X-D3(BJ)": {"parts": [{"part": "Ru", "count": 1, "Hirshfeld_charge_e": 0.43, "Hirshfeld_spin": 2.33}, {"part": "Cl", "count": 1, "distances_Å": {"Ru–Cl": 2.199}, "Hirshfeld_charge_e": -0.19, "Hirshfeld_spin": 0.23}, {"part": "Br", "count": 1, "distances_Å": {"Ru–Br": 2.33}, "Hirshfeld_charge_e": -0.16, "Hirshfeld_spin": 0.22}, {"part": "Br", "count": 1, "distances_Å": {"Ru–Br": 2.292}, "Hirshfeld_charge_e": -0.08, "Hirshfeld_spin": 0.22}], "angles_degrees": {"Br–Ru–Br": [104], "Br–Ru–Cl": [105, 151]}, "zero_point_energy_eV": 0.077, "harmonic_wavenumbers_cm⁻¹": "64 69 91 280 320 424", "atoms_Å": "Ru 0.000 0.000 0.000; Cl -0.800 -0.513 -1.983; Br 1.475 1.188 1.357; Br -1.214 -1.252 1.487"}}, {"species": "RuClBr2⁺", "spin": "triplet", "⟨S²⟩_in_ωB97M-V": 2.02, "spins_relaxed": ["singlet", "triplet", "quintet"], "electronic_energies_of_other_low_spins_over_this_one_eV": {"quintet": {"ωB97M-V": 0.1, "PBE0-D3(BJ)": 0.03, "r²SCAN-D4": 0.08, "B2GP-PLYP-D3(BJ)": 0.17}, "singlet": {"ωB97M-V": 0.33, "PBE0-D3(BJ)": 0.36, "r²SCAN-D4": 0.38, "B2GP-PLYP-D3(BJ)": 0.33, "note": "This is a mixture of spins (⟨S²⟩ is 1.03 in ωB97M-V), so the pure singlet's gap may differ much. It's probably about twice as large."}}, "starts_relaxed": {"by the learned potential": 60, "by DFT": 25}, "in_ωB97X-D3(BJ)": {"parts": [{"part": "Ru", "count": 1, "Hirshfeld_charge_e": 0.53, "Hirshfeld_spin": 1.51}, {"part": "Cl", "count": 1, "distances_Å": {"Ru–Cl": 2.093}, "Hirshfeld_charge_e": 0.09, "Hirshfeld_spin": 0.16}, {"part": "Br", "count": 2, "distances_Å": {"Ru–Br": 2.221}, "Hirshfeld_charge_e": 0.19, "Hirshfeld_spin": 0.16}], "angles_degrees": {"Br–Ru–Br": [117], "Br–Ru–Cl": [121]}, "zero_point_energy_eV": 0.089, "harmonic_wavenumbers_cm⁻¹": "32 82 101 317 401 509", "atoms_Å": "Ru 0.000 0.000 0.000; Cl -0.353 -0.110 -2.060; Br 1.562 1.340 0.835; Br -1.236 -1.147 1.445"}}, {"species": "RuClBr2⁻", "spin": "quintet", "⟨S²⟩_in_ωB97M-V": 6.01, "spins_relaxed": ["singlet", "triplet", "quintet"], "starts_relaxed": {"by the learned potential": 44, "by DFT": 17}, "in_ωB97X-D3(BJ)": {"parts": [{"part": "Ru", "count": 1, "Hirshfeld_charge_e": 0.26, "Hirshfeld_spin": 3.27}, {"part": "Cl", "count": 1, "distances_Å": {"Ru–Cl": 2.333}, "Hirshfeld_charge_e": -0.42, "Hirshfeld_spin": 0.24}, {"part": "Br", "count": 2, "distances_Å": {"Ru–Br": 2.471}, "Hirshfeld_charge_e": -0.42, "Hirshfeld_spin": 0.24}], "angles_degrees": {"Br–Ru–Br": [119], "Br–Ru–Cl": [120, 121]}, "zero_point_energy_eV": 0.059, "harmonic_wavenumbers_cm⁻¹": "48 60 73 204 244 319", "atoms_Å": "Ru 0.000 0.000 0.000; Cl -0.358 -0.189 -2.298; Br 1.724 1.538 0.875; Br -1.354 -1.317 1.593"}}], "notes_on_the_results": {"doubts": ["The quintet of RuClBr2⁺ lies too close to its triplet to be sure of its spin.", "The methods disagree on the spin of RuBr2⁺: the sextet is lower in r²SCAN-D4, by up to 0.02 eV. The relaxed RuBr2⁺ is taken as the quartet in every method."]}, "run_times": ["search over shapes, conformers and spins, with the learned potential OrbMol-v2, 2 runs (3 to 4 atoms): 9 to 16 s each on 4 vCPUs (Intel Xeon).", "ωB97X-D3(BJ) relaxations of a neutral species, with its vibrations, and its single points in four functionals and with spin–orbit coupling, and its ions at that structure, its Hartree–Fock orbitals and its dipole in small fields, in PySCF, 5 runs (1 to 4 atoms): 18 to 2,749 s each on 4 vCPUs (AMD EPYC).", "CCSD(T) in a quadruple-zeta basis, in PySCF, 6 runs (4 atoms): 782 to 1,817 s each on 16 vCPUs (AMD EPYC, Intel Xeon).", "search over the ions' shapes, conformers and spins, with the learned potential OrbMol-v2, 3 runs (3 to 4 atoms): 19 to 27 s each on 4 vCPUs (AMD EPYC, Intel Xeon).", "ωB97X-D3(BJ) relaxations of a cation, with its vibrations, and its single points in four functionals and with spin–orbit coupling, in PySCF, 5 runs (1 to 4 atoms): 14 to 3,198 s each on 4 vCPUs (AMD EPYC).", "ωB97X-D3(BJ) relaxations of an anion, with its vibrations, and its single points in four functionals and with spin–orbit coupling, in PySCF, 5 runs (1 to 4 atoms): 13 to 2,146 s each on 4 vCPUs (AMD EPYC, Intel Xeon).", "CCSD(T) in a quadruple-zeta basis, in PySCF, 12 runs (3 atoms): 303 to 814 s each on 8 vCPUs (AMD EPYC, Intel Xeon).", "CCSD(T) in a quadruple-zeta basis, in PySCF, 6 runs (1 atoms): 6 to 16 s each on 4 vCPUs (AMD EPYC)."]}